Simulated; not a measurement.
{"formula": "GaAlP2", "space_group": "P-4m2", "property": "pair of antisites", "of": {"defect": "Al and Ga on each other's sites", "charge": 0}, "method": {"name": "r²SCAN supercell, relaxed in a fixed cell", "program": "dft", "known_error": "It wasn't checked against measurement; in seven tests a larger cell changed it by up to 0.34 eV, and may change it by more where the two atoms aren't neighbours or leave their sites."}, "notes": ["Two nearby atoms of unlike elements, from among Al and Ga, were exchanged in a supercell of 64 atoms that repeats every 10.9 Å, and all atoms were relaxed in the fixed cell.", "Only the neutral defect was calculated, though in a crystal with a gap a charged one may cost less.", "The remaining notes are on the crystal's structure and ground state.", "The gap in r²SCAN is typically 20 to 30% too narrow, by our tests."], "values": {"energy_to_exchange_two_nearby_atoms_eV": -0.01}, "structure": {"cell": {"a": 3.867, "c": 5.464}, "sites": [["Ga", "1a", 0, 0, 0], ["Al", "1c", 0.5, 0.5, 0.5], ["P", "2g", 0, 0.5, 0.2501]], "relaxed_in": "r²SCAN", "starting_structure": "a calculated one from the Materials Project"}, "ground_state": {"method": "r²SCAN", "program": "dft", "energy_above_hull_meV_per_atom": 4, "magnetic_order": "none"}, "notes_on_the_results": {"notes": ["The pair is Al–Ga (3.87 Å), whose exchange takes −0.01 eV. Since that is below zero, the crystal is lower with some atoms exchanged than in this order.", "The mean distance to the atoms that were nearest to each site goes from 2.37 to 2.36 Å with Ga on Al's site (4 P) and from 2.37 to 2.37 Å with Al on Ga's site (4 P).", "The crystal's gap in r²SCAN is 1.88 eV, and the swap leaves no level deep in it, and no free electrons or holes.", "A learned potential (PET-OMat) gave DFT its first guess, and found no other low minimum by pushing the atoms around this pair, leaving aside any in which it goes back."]}, "run_times": {"this_property": ["The learned potential PET-OMat, relaxations of a supercell with an antisite pair (64 atoms, 1 defect position): 21 s on 16 vCPUs (Intel Xeon).", "r²SCAN relaxation in a fixed cell, 2 runs (64 atoms, 9 k-points, 3 steps): 22 to 28 s each on 16 vCPUs (AMD EPYC).", "r²SCAN single point, 3 runs (64 atoms): from 31 s (16 k-points) to 37 s (9 k-points, spin-polarised) on 16 vCPUs (AMD EPYC), summing to 1.7 min.", "r²SCAN single point, 2 runs (4 atoms): 5 s (144 k-points) and 7 s (256 k-points) on 4 vCPUs (AMD EPYC).", "Together these used 47 vCPU-minutes.", "Its runs, timed or not, include those on the perfect crystal."]}}